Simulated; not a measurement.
{"formula": "Na2ThGeS4", "space_group": "P2/m", "property": "Bader charges", "method": {"name": "r²SCAN, with Bader's analysis of the density", "program": "our DFT code", "known_error": "In our tests on over 100 crystals, our DFT code's and VASP's mean charges of an element differed by 0.01 e in the median, and by about 0.3 e at most, in perchlorates, where our DFT code's match a calculation with all the electrons."}, "notes": ["Sites are numbered by element in the order of the structure's list, and are given only where an element's atoms differ by 0.05 e or more.", "A Bader charge is not an oxidation state: in a salt it's usually smaller, and in an alloy it also counts how the atoms share the space.", "Our own script averages the atoms' charges, and gives any maximum of the density on a bond between two like atoms of a non-metal or metalloid to those atoms.", "The values leave out spin–orbit coupling.", "The remaining notes are on the crystal's structure and ground state.", "The gap in r²SCAN is typically 20 to 30% too narrow, by our tests."], "structure": {"cell": {"a": 6.968, "b": 4.078, "c": 6.951, "beta": 109.14}, "sites": [["Na", "1a", 0, 0, 0], ["Na", "1e", 0.5, 0.5, 0], ["Th", "1f", 0, 0.5, 0.5], ["Ge", "1g", 0.5, 0, 0.5], ["S", "2m", 0.2456, 0, 0.7314], ["S", "2n", 0.2574, 0.5, 0.2737]], "relaxed_in": "r²SCAN", "starting_structure": "a calculated one from the Alexandria database"}, "values": {"mean_charges_e": {"Na": 0.87, "Th": 2.34, "Ge": 0.92, "S": -1.25}, "charges_of_unlike_sites_e": {"S1": -1.28, "S2": -1.21}, "mean_basin_volumes_Å3": {"Na": 9.5, "Th": 20.8, "Ge": 17.7, "S": 32.3}}, "ground_state": {"method": "r²SCAN", "program": "our DFT code", "energy_above_hull_meV_per_atom": 94, "magnetic_order": "none"}, "run_times": {"this_property": ["Our DFT code, r²SCAN single point with Bader charges (8 atoms, 224 k-points): 37 s on 4 vCPUs (Intel Xeon)."]}}